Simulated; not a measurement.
{"formula": "V2O3", "space_group": "R-3c", "property": "the elastic constants, and the bulk, shear and Young's moduli", "method": {"name": "small strains, starting from the crystal as relaxed in AM05", "program": "VASP 6.6.1", "run_in": "AM05", "as_run": ["VASP strained the relaxed crystal, in AM05."], "in_general": "The cell is strained slightly along each independent direction, its atoms are relaxed, and the elastic constants are read from the stresses, in the ground state's own method and magnetic order. The moduli are Hill's means for a dense polycrystal at 0 K. They say how a perfect crystal gives at first, and nothing of when it yields or breaks. Our DFT code, VASP or ABINIT gives the forces and stresses, and our own scripts fit the constants to them. Outside our DFT code they also relax the atoms, and they correct VASP's stress for its cutoff.", "caveats": ["The ground state's runs didn't search the filling of the open d or f shell, so a state of lower energy, perhaps with a gap, may have been missed."]}, "notes": ["VASP strained the relaxed crystal, in AM05."], "structure": {"cell": {"a": 4.773, "c": 14.242}, "sites": [["V", "12c", 0, 0, 0.1604], ["O", "18e", 0.3256, 0, 0.25]], "relaxed_in": "AM05", "starting_structure": "a measured one from the Crystallography Open Database"}, "values": {"bulk_modulus_in_GPa": 250, "shear_modulus_in_GPa": 121, "Young's_modulus_in_GPa": 312}, "notes_on_the_results": {"notes": ["Elastic constants in GPa (atoms relaxed under strains of about 2%, x along a and y in the plane of a and b): C₁₁ = 361, C₁₂ = 159, C₁₃ = 201, C₃₃ = 428, C₄₄ = 164, C₁₄ = −17.3.", "A polycrystal, by Hill's mean: bulk modulus 250 GPa, shear modulus 121 GPa, Young's modulus 312 GPa, Poisson's ratio 0.29."]}, "run_times": {"this_calculation": ["The learned potential PET-OMat, finite-difference Hessian to precondition DFT's relaxation, 5 runs (10 atoms): 11 to 14 s each on 4 vCPUs (AMD EPYC), summing to 64 s.", "VASP, AM05 relaxation in a fixed cell for the elastic constants, 5 runs (10 atoms, 12×12×12 k-mesh, spin-polarised): from 8.0 min (3 steps) to 76 min (4 steps) on 16 vCPUs (AMD EPYC), summing to 3.6 h.", "Together these used 58 vCPU-hours."]}}